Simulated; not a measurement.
{"formula": "Ni3TeO6", "space_group": "R3", "property": "relaxed structure and ground state", "method": {"name": "PBE", "program": "dft", "in_general": "The crystal is relaxed with density functional theory in a plane-wave PAW code, using PBE, a GGA functional, with spin. DFT starts from a learned potential's guess (PET-MAD or PET-OMat) where that lies near the starting structure, and from the starting structure too where the guess goes far. A few collinear magnetic orders are tried wherever a moment survives, and the relaxation keeps the starting symmetry unless such an order lowers it. All this is at 0 K, for perfectly ordered crystals, without zero-point energy, spin–orbit coupling, a Hubbard U or long-range dispersion forces."}, "values": {"volume_Å3_per_atom": 10.67, "density_g_per_cm3": 6.22, "formation_energy_eV_per_atom": -0.786, "band_gap_eV": 0.35, "least_direct_gap_eV": 0.49, "magnetic_order": "ferrimagnetic", "net_spin_moment_μB_per_formula_unit": 2.0, "largest_atomic_spin_moment_μB": 1.49}, "structure": {"cell": {"a": 5.145, "c": 13.961}, "sites": [["Ni", "3a", 0, 0, 0], ["Ni", "3a", 0, 0, 0.2016], ["Ni", "3a", 0, 0, 0.4951], ["Te", "3a", 0, 0, 0.694], ["O", "9b", 0.0284, 0.6769, 0.762], ["O", "9b", 0.0323, 0.3679, 0.2658]], "relaxed_in": "PBE", "starting_structure": "a measured one from the Crystallography Open Database", "before_relaxation": {"space_group": "R3", "cell": {"a": 5.109, "c": 13.767}, "sites": [["Ni", "3a", 0, 0, 0], ["Ni", "3a", 0, 0, 0.2017], ["Ni", "3a", 0, 0, 0.4939], ["Te", "3a", 0, 0, 0.6958], ["O", "9b", 0.032, 0.6917, 0.7659], ["O", "9b", 0.04, 0.3702, 0.2718]]}}, "measured": ["Measured at 292 K: a = 5.109 Å and c = 13.767 Å (Becker and Berger, Acta Crystallographica E, 2006; COD 2211031). The relaxed volume is 2.8% larger. In the measured cell, the relaxed fractional coordinates put every atom within 0.07 Å of its measured place."], "notes_on_the_results": {"notes": ["Relaxed Ni₃TeO₆: space group R3, 10 atoms in the primitive cell, 10.67 Å³ per atom, 6.22 g/cm³", "Neighbours: Ni1 has 6 O (3 at 2.03 and 3 at 2.08 Å) [NiO₆ octahedron, angles 83 to 100°]. Ni2 has 6 O (3 at 2.02 and 3 at 2.18 Å) [NiO₆ octahedron, angles 79 to 102°]. Ni3 has 6 O (3 at 2.04 and 3 at 2.12 Å) [NiO₆ octahedron, angles 78 to 101°]. Te has 6 O (3 at 1.98 and 3 at 2.03 Å) [TeO₆ octahedron, angles 82 to 99°]. O1 has 1 Te at 1.98 Å and 3 Ni (1 at 2.04, 1 at 2.08 and 1 at 2.18 Å). O2 has 3 Ni (1 at 2.02, 1 at 2.03 and 1 at 2.12 Å) and 1 Te at 2.03 Å. The shortest Ni–Ni distance is 2.81 Å.", "Formation energy: −0.786 eV per atom, from ferromagnetic fcc Ni (space group Fm-3m), trigonal Te (space group P3_121) and O₂ molecules.", "Magnetism: ferrimagnetic, with a net moment of 2.00 μB per formula unit (μ₀M = 0.218 T). Spins are opposed in all of the Ni1–Ni2 pairs at 2.81 Å and in none of the Ni2–Ni3 pairs at 3.02 Å. The moments within atomic spheres, whose radii are about 0.4 of each atom's shortest bond and so grow with it, are Ni1 −1.38, Ni2 1.49, Ni3 1.45, O1 0.03, O2 0.09 μB.", "This is the lowest state found from 17 collinear starts. On the structure relaxed from parallel spins, rougher runs with fewer k-points give the states these energies in meV per Ni, by the share of pairs that are opposed: this order (all of Ni1–Ni2 at 2.84 Å, none of Ni2–Ni3 at 3.04 Å, all of Ni1–Ni2 at 3.48 Å and all of Ni1–Ni3 at 3.82 Å), −49; none of Ni1–Ni2 at 2.84 Å, none of Ni2–Ni3 at 3.04 Å, all of Ni1–Ni2 at 3.48 Å and all of Ni1–Ni3 at 3.82 Å, −44; none of Ni1–Ni2 at 2.84 Å, all of Ni2–Ni3 at 3.04 Å, none of Ni1–Ni2 at 3.48 Å and all of Ni1–Ni3 at 3.82 Å, −35; parallel, 0. With each relaxed and with the full k-points, this state lies 59 meV per Ni below parallel spins. The list leaves out further states, from −34 up.", "Band gap (PBE): 0.35 eV, from the top of the valence bands at a point near k = (0, 0, 1.06) in the minority spin to the bottom of the conduction bands at Γ in the other. The least direct gap within one spin is 0.49 eV, at a point near k = (0, 0, 0.02). Here k is in the reciprocal axes of the conventional cell."]}, "run_times": {"this_calculation": ["PBE single point, 14 runs: from 6 s (10 atoms, 5×5×5 k-mesh, light settings) to 32 s (10 atoms, 8×8×8 k-mesh, spin-polarised) on 4 vCPUs (Intel Xeon), summing to 3.1 min.", "PBE single point, 8 runs (20 atoms, 64 k-points, spin-polarised, light settings): 5 to 20 s each on 16 vCPUs (AMD EPYC), summing to 84 s.", "PBE relaxation, 3 runs (spin-polarised): from 7 s to 8 s (both of those: 10 atoms, 6×6×6 k-mesh, 6 steps) on 16 vCPUs (AMD EPYC), summing to 22 s.", "PBE single point with band energies (10 atoms, 7×7×7 k-mesh, bands at 247 k-points, spin-polarised): 10 s on 16 vCPUs (AMD EPYC).", "PBE single point with band energies, 2 runs (10 atoms, 7×7×7 k-mesh, spin-polarised): 21 s (bands at 7 k-points) and 22 s (bands at 10 k-points) on 4 vCPUs (Intel Xeon).", "Together these used 46 vCPU-minutes."]}}